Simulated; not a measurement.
{"formula": "KYI4", "space_group": "C2/m", "property": "relaxed structure and formation energy", "method": {"name": "r²SCAN+rVV10", "program": "our DFT code", "known_error": "On layered crystals in our tests, it missed measured formation enthalpies by 0.08 eV per atom and volumes by 1.9% on average. Its competing phases and elements may have used any of our builds. Put on one zero, their energies agreed within 0.13 meV per atom in nine of ten, but about one magnetic run in fifty ended in another state."}, "notes": ["A learned potential took the relaxation's first steps, and DFT finished it. No distortion of lower symmetry was looked for, except any that an order of spins or orbitals brings, so the crystal may be unstable against one.", "The values with spin–orbit coupling rest on a further run, with no atom moved. All the others leave it out. In our tests on six compounds, our DFT code and VASP differed by 0.01 eV per atom on average in the coupling's effect on the formation energy.", "The hull is built from a list of measured and predicted phases of these elements, in the same method. Most of those were relaxed by a learned potential and then loosely by DFT, which in a few left the potential's cell as it was.", "In our tests the cohesive energies of 22 transition metals missed by 0.4 eV per atom on average, and a compound carries its elements' errors in proportion.", "A label such as I1 counts that element's sites, in the structure's order.", "The formation energy is relative to bcc K, hcp Y (ferromagnetic in r²SCAN+rVV10, unlike the real metal; the moments lower that metal by about 40 meV per Y atom) and solid I₂.", "Our list of phases has no other structure of this formula, so none was compared.", "The gap of a halide in r²SCAN+rVV10 is typically 25 to 35% too narrow, by our tests.", "With spin–orbit coupling a gap in r²SCAN+rVV10 is usually too narrow, so it needn't be nearer the real one than the gap without."], "values": {"formation_energy_eV_per_atom": -1.615, "energy_above_hull_meV_per_atom": 40, "cohesive_energy_eV_per_atom": 3.46, "band_gap_eV": 2.53, "gap_is_direct": false, "least_direct_gap_eV": 2.62, "density_g_per_cm3": 4.04, "volume_Å3_per_atom": 43.58, "magnetic_order": "none", "formation_energy_with_spin_orbit_eV_per_atom": -1.597, "band_gap_with_spin_orbit_eV": 2.28, "least_direct_gap_with_spin_orbit_eV": 2.44, "dimensions_of_bonding": 2, "is_polar": false, "nearest_neighbours_Å": {"Y–I": 2.98, "K–I": 3.46}, "neighbours": {"K": "6 I (4 at 3.46 and 2 at 3.50 Å) [KI₆ octahedron, angles 77 to 103°]", "Y": "6 I (2 at 2.98 and 4 at 3.08 Å) [YI₆ octahedron, angles 87 to 93°]", "I1": "2 Y at 3.08 Å (93° apart) and 1 K at 3.50 Å", "I2": "1 Y at 2.98 Å and 2 K at 3.46 Å"}, "lowest_mixture_of_other_formulas": [{"formula": "K2YI5", "space_group": "Pnma", "share_of_atoms": 0.667, "formation_energy_eV_per_atom": -1.67, "structure_is_by_analogy": true}, {"formula": "YI3", "space_group": "R-3", "share_of_atoms": 0.333, "formation_energy_eV_per_atom": -1.624, "structure_is_from": "the Materials Project"}], "energy_above_that_mixture_meV_per_atom": 40}, "structure": {"cell": {"a": 13.984, "b": 4.48, "c": 8.582, "beta": 103.4}, "sites": [["K", "2a", 0, 0, 0], ["Y", "2d", 0, 0.5, 0.5], ["I", "4i", 0.1257, 0, 0.4033], ["I", "4i", 0.3674, 0, 0.1731]], "relaxed_in": "r²SCAN+rVV10", "before_relaxation": {"source": "a calculated one from the Alexandria database", "space_group": "C2/m", "cell": {"a": 15.235, "b": 4.542, "c": 8.834, "beta": 102.48}, "sites": [["K", "2a", 0, 0, 0], ["Y", "2d", 0, 0.5, 0.5], ["I", "4i", 0.117, 0, 0.4067], ["I", "4i", 0.3812, 0, 0.182]]}}, "notes_on_the_results": {"notes": ["Through its 6 I, Y shares edges with 2 Y. That count leaves out K.", "The strongest bonds, judged by their lengths, form layers, and the shortest contact between those is I–I at 4.15 Å.", "No moments survive from a start with parallel spins.", "The band gap is indirect, from Γ to the zone-boundary point k = (1, 0, 0). The least direct gap lies at a point near k = (0.85, 0, −0.34). Here k is in the reciprocal axes of the conventional cell."]}, "run_times": {"relaxation_and_ground_state": ["The learned potential PET-MAD, first guess at the structure, which DFT may not use (6 atoms): 13 s on 4 vCPUs (AMD EPYC).", "Our DFT code, r²SCAN+rVV10 single point, 2 runs (6 atoms): 9 s (24 k-points) and 18 s (36 k-points, spin-polarised) on 4 vCPUs (Intel Xeon).", "Our DFT code, r²SCAN+rVV10 relaxation (6 atoms, 36 k-points, 7 steps): 29 s on 4 vCPUs (Intel Xeon).", "Our DFT code, r²SCAN+rVV10 relaxation (6 atoms, 144 k-points, 2 steps): 8 s on 16 vCPUs (Intel Xeon).", "Our DFT code, r²SCAN+rVV10 single point with band energies, 2 runs (6 atoms, 36 k-points): 14 s (bands at 28 k-points) and 26 s (bands at 85 k-points) on 4 vCPUs (Intel Xeon).", "Our DFT code, r²SCAN+rVV10+SOC single point with band energies, 2 runs (6 atoms, 24 k-points): 6 s (bands at 12 k-points) and 8 s (with a search for the band edges over many further k-points) on 16 vCPUs (Intel Xeon).", "Together these used 13 vCPU-minutes."]}}